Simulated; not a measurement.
{"formula": "C11H13N5O5", "space_group": "P1", "property": "spin–orbit splittings at the band edges", "method": {"name": "r²SCAN with spin–orbit coupling", "program": "dft", "known_error": "In our tests on 11 semiconductors with no atom heavier than tellurium, r²SCAN's split-off energies were typically 5% under the measured ones (in Carrier and Wei, arXiv:cond-mat/0403409), while its gaps are usually too narrow, and its spin splittings have had only one test against measurement (Sakano et al., arXiv:1205.3005)."}, "notes": ["The bands, and so the gap, were made self-consistent with spin–orbit coupling, with no atom moved.", "Coordinates of k are in the reciprocal axes of the conventional cell.", "The remaining notes are on the crystal's structure and ground state.", "In a crystal of molecules, the gap in r²SCAN+rVV10 was typically 35 to 45% narrower than by G₀W₀ in our tests."], "structure": {"cell": {"a": 4.837, "b": 8.766, "c": 13.885, "alpha": 106.2, "beta": 94.4, "gamma": 92.03}, "sites": [["C", "1a", 0, 0, 0], ["C", "1a", 0.0033, 0.4859, 0.2508], ["C", "1a", 0.0137, 0.5631, 0.3631], ["C", "1a", 0.0118, 0.0757, 0.9194], ["C", "1a", 0.0239, 0.221, 0.772], ["C", "1a", 0.1691, 0.7241, 0.3724], ["C", "1a", 0.1936, 0.0319, 0.8425], ["C", "1a", 0.268, 0.5496, 0.1166], ["C", "1a", 0.2797, 0.5413, 0.224], ["C", "1a", 0.4688, 0.0954, 0.5134], ["C", "1a", 0.6139, 0.0725, 0.3394], ["C", "1a", 0.6367, 0.0315, 0.4312], ["C", "1a", 0.6377, 0.1823, 0.0623], ["C", "1a", 0.6547, 0.4, 0.8368], ["C", "1a", 0.6993, 0.917, 0.5984], ["C", "1a", 0.69, 0.5274, 0.7101], ["C", "1a", 0.7887, 0.5688, 0.8854], ["C", "1a", 0.8037, 0.4744, 0.6072], ["C", "1a", 0.8198, 0.9155, 0.4423], ["C", "1a", 0.8393, 0.2016, 0.9209], ["C", "1a", 0.9075, 0.6056, 0.7961], ["C", "1a", 0.9396, 0.8955, 0.2783], ["H", "1a", 0.0209, 0.2794, 0.7128], ["H", "1a", 0.0697, 0.841, 0.2195], ["H", "1a", 0.1086, 0.5541, 0.7833], ["H", "1a", 0.145, 0.6479, 0.1077], ["H", "1a", 0.163, 0.4381, 0.0692], ["H", "1a", 0.1436, 0.512, 0.4855], ["H", "1a", 0.2856, 0.7697, 0.4459], ["H", "1a", 0.3845, 0.8552, 0.8863], ["H", "1a", 0.3337, 0.2435, 0.3744], ["H", "1a", 0.4435, 0.4658, 0.2373], ["H", "1a", 0.4448, 0.1969, 0.2509], ["H", "1a", 0.3997, 0.0694, 0.6541], ["H", "1a", 0.4917, 0.8963, 0.7763], ["H", "1a", 0.4763, 0.3771, 0.875], ["H", "1a", 0.5176, 0.6038, 0.7076], ["H", "1a", 0.5331, 0.6606, 0.9833], ["H", "1a", 0.5915, 0.4625, 0.0507], ["H", "1a", 0.6376, 0.4628, 0.5468], ["H", "1a", 0.7857, 0.016, 0.1267], ["H", "1a", 0.8086, 0.5787, 0.3914], ["H", "1a", 0.8348, 0.5306, 0.2114], ["H", "1a", 0.8939, 0.359, 0.596], ["H", "1a", 0.9373, 0.7329, 0.8075], ["H", "1a", 0.9467, 0.5725, 0.9469], ["H", "1a", 0.9508, 0.6873, 0.61], ["H", "1a", 0.9752, 0.3567, 0.2322], ["O", "1a", 0.0243, 0.5822, 0.6001], ["O", "1a", 0.1439, 0.8919, 0.0104], ["O", "1a", 0.1797, 0.4754, 0.4138], ["O", "1a", 0.2905, 0.1926, 0.5141], ["O", "1a", 0.3451, 0.6988, 0.2953], ["O", "1a", 0.4661, 0.2228, 0.1248], ["O", "1a", 0.534, 0.5706, 0.0831], ["O", "1a", 0.579, 0.674, 0.9185], ["O", "1a", 0.5776, 0.388, 0.736], ["O", "1a", 0.7143, 0.8639, 0.6729], ["N", "1a", 0.1948, 0.1096, 0.7694], ["N", "1a", 0.3706, 0.9194, 0.8356], ["N", "1a", 0.4465, 0.1783, 0.3205], ["N", "1a", 0.5189, 0.0337, 0.5942], ["N", "1a", 0.6661, 0.2587, 0.99], ["N", "1a", 0.77, 0.9998, 0.2632], ["N", "1a", 0.8052, 0.0598, 0.0659], ["N", "1a", 0.8567, 0.8602, 0.5213], ["N", "1a", 0.8474, 0.2723, 0.8432], ["N", "1a", 0.9741, 0.8492, 0.3626]], "relaxed_in": "r²SCAN+rVV10", "starting_structure": "a measured one from the Crystallography Open Database"}, "values": {"r²SCAN_gap_without_the_coupling_eV": 3.22, "r²SCAN_gap_with_the_coupling_eV": 3.22, "valence_top_at": "zone-boundary point k = (0.5, −0.5, 0)", "conduction_bottom_at": "zone-boundary point k = (0.5, −0.5, 0.5)", "valence_spin_splitting_meV": 0, "valence_spin_splitting_coefficient_α_eV_Å": "under 0.05", "conduction_spin_splitting_meV": 0, "conduction_spin_splitting_coefficient_α_eV_Å": "under 0.05"}, "ground_state": {"method": "r²SCAN+rVV10", "program": "dft", "energy_above_hull_meV_per_atom": 180, "magnetic_order": "none"}, "notes_on_the_results": {"notes": ["Without the coupling, neither edge is a threefold level that lies clear of the other bands, so no split-off energy is given.", "Spins at the valence edge: the band's two branches lie within 1 meV of each other. Near the zone-boundary point k = (0.5, −0.5, 0) they have no splitting that is linear in k, or one with a coefficient under 0.05 eV Å.", "Spins at the conduction edge: the band's two branches lie within 1 meV of each other. Near the zone-boundary point k = (0.5, −0.5, 0.5) they have no splitting that is linear in k, or one with a coefficient under 0.05 eV Å."]}, "run_times": {"this_property": ["r²SCAN single point, 2 runs (68 atoms): 25 s (24 k-points) and 1.8 min (96 k-points) on 16 vCPUs (Intel Xeon).", "r²SCAN single point with band energies, 3 runs (68 atoms, 24 k-points): from 25 s (bands at 45 k-points) to 2.0 min (bands at 107 k-points) on 16 vCPUs, summing to 3.1 min.", "r²SCAN+SOC single point with band energies (68 atoms, 24 k-points, with a search for the band edges over many further k-points): 5.0 min on 16 vCPUs (Intel Xeon).", "Together these used 2.8 vCPU-hours."]}}